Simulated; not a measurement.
{"formula": "Mg3Ti2O7", "space_group": "Cmc2_1", "property": "second-order optical susceptibility", "method": {"name": "r²SCAN perturbation theory to third order, for the electrons at low frequency with the ions held", "program": "The DFT code, with our own scripts for the figures over directions", "known_error": "In our tests on 17 crystals with gaps over 1.5 eV in r²SCAN, a main entry was typically 15% from the one measured with infrared light and at worst 3 times it, in NaNO₂, and small entries were far rougher."}, "notes": ["The response has local fields but no excitons, and keeps r²SCAN's own gap, which is about 3.4 eV on its k-mesh, though a mesh can miss the band edges.", "d is half of χ⁽²⁾, in Voigt's notation with x, y and z along a, b and c. Symmetry, and Kleinman's at low frequency, gives the entries that aren't listed, and all change sign in the inverted crystal.", "A powder's d is Kurtz and Perry's root mean square over orientations, which ignores phase matching. The largest d is a size, without its sign.", "Miller's ratio is the powder's d over the cube of the mean linear susceptibility.", "The remaining notes are on the crystal's structure and ground state.", "In a wide-gap oxide of Ti, V, Nb, Ta, Mo or W, the gap in r²SCAN is typically 0 to 15% below the measured edge of absorption, by our tests."], "structure": {"cell": {"a": 17.729, "b": 5.131, "c": 5.316}, "sites": [["Mg", "4a", 0, 0.2411, 0], ["Mg", "8b", 0.1945, 0.2566, 0.1171], ["Ti", "8b", 0.1061, 0.2579, 0.5587], ["O", "4a", 0, 0.1358, 0.6073], ["O", "8b", 0.0798, 0.422, 0.2179], ["O", "8b", 0.1324, 0.0626, 0.8476], ["O", "8b", 0.2062, 0.3721, 0.4913]], "relaxed_in": "r²SCAN", "starting_structure": "a calculated one from the Alexandria database"}, "values": {"powder_d_pm_per_V": 5.99, "largest_d_with_pump_and_harmonic_polarised_alike_pm_per_V": 12.1, "light_polarised_for_that_d": "along c", "d_pm_per_V": {"d33": -12.1, "d32": -3.0, "d31": -0.61}, "refractive_indices_for_light_polarised": {"along a": 2.124, "along b": 2.192, "along c": 2.177}, "miller_ratio_pm_per_V": 0.12}, "ground_state": {"method": "r²SCAN", "program": "dft", "energy_above_hull_meV_per_atom": 72, "magnetic_order": "none"}, "run_times": {"this_property": ["r²SCAN DFPT Raman tensors and χ⁽²⁾ with their ground state (24 atoms, 3×3×3 k-mesh, 4×4×4 k-mesh for the density and further k-points of its own for the field's response): 2.2 min on 16 vCPUs (AMD EPYC)."]}}